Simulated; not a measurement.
{"formula": "Ca3MgZn4", "space_group": "P4/mmm", "property": "plasma frequency and Fermi velocity", "method": {"name": "r²SCAN", "program": "The DFT code and BoltzTraP2 26.3.1", "known_error": "In our tests on 28 metals, its plasma frequencies missed the measured ones by 13% in the median and were mostly too high, most of all in the magnets Fe and FeSn, at 1.7 and 2.6 times the measured."}, "notes": ["BoltzTraP2 interpolated the bands from 4914 irreducible k-points. The sums over the Fermi surface are at 300 K, without spin–orbit coupling. The plasma frequency is Drude's, unscreened. All electrons are taken to have one mean free path λ, which isn't calculated. Correlations that make electrons heavier are left out."], "values": {"plasma_frequency_eV": 5.81, "rms_fermi_velocity_1e5_m_per_s": 7.43, "resistivity_times_mean_free_path_1e-16_ohm_m2": 12.0, "lowest_plasma_frequency_eV": 5.35, "highest_plasma_frequency_eV": 6.03, "resistivity_times_mean_free_path_along_best_axis_1e-16_ohm_m2": 11.1, "resistivity_times_mean_free_path_along_worst_axis_1e-16_ohm_m2": 14.2}, "structure": {"cell": {"a": 3.555, "c": 14.289}, "sites": [["Ca", "1a", 0, 0, 0], ["Ca", "2g", 0, 0, 0.2617], ["Mg", "1b", 0, 0, 0.5], ["Zn", "2h", 0.5, 0.5, 0.1306], ["Zn", "2h", 0.5, 0.5, 0.4007]], "relaxed_in": "r²SCAN", "starting_structure": "a calculated one from the Alexandria database"}, "ground_state": {"method": "r²SCAN", "program": "dft", "energy_above_hull_meV_per_atom": 81, "magnetic_order": "none"}, "notes_on_the_results": {"notes": ["The plasma frequency is 6.03 eV in the ab plane and 5.35 along c, with a root mean square of 5.81. On their own k-mesh, these sums have 0.53 states per eV and atom at the Fermi level.", "The resistivity times λ is 11.1 × 10⁻¹⁶ Ω m² in the ab plane and 14.2 along c, with a harmonic mean of 12.0."]}, "run_times": {"this_property": ["r²SCAN single point with band energies, 2 runs (8 atoms, 256 k-points): 23 s (bands at 56 k-points) and 23 s (bands at 128 k-points) on 4 vCPUs (Intel Xeon).", "r²SCAN single point with band energies, 10 runs (8 atoms, 256 k-points): from 9 s (bands at 300 k-points) to 57 s (bands at 2,457 k-points) on 16 vCPUs (Intel Xeon), summing to 3.7 min.", "BoltzTraP2, band interpolation and Boltzmann transport, 5 runs (8 atoms, 8 bands): from 13 s (128 irreducible k-points) to 39 s (1,805 irreducible k-points) on 4 vCPUs (AMD EPYC), summing to 1.7 min.", "BoltzTraP2, band interpolation and Boltzmann transport (8 atoms, 8 bands, 4,914 irreducible k-points): 2.1 min on 32 vCPUs (AMD EPYC).", "Together these used 2.3 vCPU-hours."]}}